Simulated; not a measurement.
{"formula": "AlOCl", "space_group": "Pmmn", "property": "relaxed structure and ground state", "method": {"name": "rev-vdW-DF2", "program": "VASP 6.6.1", "in_general": "The crystal is relaxed with density functional theory in VASP, a plane-wave PAW code, using rev-vdW-DF2, a nonlocal van der Waals functional, with spin. DFT starts from a learned potential's guess (PET-MAD or PET-OMat) where that lies near the starting structure, and from the starting structure too where the guess goes far. A few collinear magnetic orders are tried wherever a moment survives, and the relaxation keeps the starting symmetry unless such an order lowers it. All this is at 0 K, for perfectly ordered crystals, without zero-point energy, spin–orbit coupling or a Hubbard U. VASP gives the energies, forces and stresses, and our own optimiser moves the atoms and the cell, with the stress corrected for the finite cutoff."}, "structure": {"origin_choice": 2, "cell": {"a": 3.161, "b": 3.637, "c": 7.829}, "sites": [["Al", "2a", 0.25, 0.25, 0.1063], ["O", "2b", 0.25, 0.75, 0.0496], ["Cl", "2b", 0.25, 0.75, 0.6791]], "relaxed_in": "rev-vdW-DF2", "starting_structure": "a calculated one from the Materials Project", "before_relaxation": {"space_group": "Pmmn", "origin_choice": 2, "cell": {"a": 3.141, "b": 3.619, "c": 7.926}, "sites": [["Al", "2a", 0.25, 0.25, 0.1036], ["O", "2b", 0.25, 0.75, 0.0486], ["Cl", "2b", 0.25, 0.75, 0.6856]]}}, "values": {"volume_Å3_per_atom": 15.0, "density_g_per_cm3": 2.89, "formation_energy_eV_per_atom": -2.551, "band_gap_eV": 5.64, "least_direct_gap_eV": 5.89, "magnetic_order": "none"}, "notes_on_the_results": {"notes": ["Relaxed AlOCl: space group Pmmn, 6 atoms in the primitive cell, 15.00 Å³ per atom, 2.89 g/cm³", "Neighbours: Al has 4 O (2 at 1.87 and 2 at 2.00 Å) and 2 Cl at 2.31 Å [AlO₄Cl₂ octahedron, angles 82 to 105°]. O has 4 Al (2 at 1.87 and 2 at 2.00 Å). Cl has 2 Al at 2.31 Å (86° apart). The shortest Al–Al distance is 2.93 Å.", "The strongest bonds, judged by their lengths, form layers, and the shortest contact between those is Cl–Cl at 3.70 Å.", "Formation energy: −2.551 eV per atom, from fcc Al (space group Fm-3m), O₂ molecules and Cl₂ molecules.", "Magnetism: no moments survive from a start with parallel spins.", "Band gap (rev-vdW-DF2): 5.64 eV, indirect, from a point near k = (0.42, 0, 0.5) to Γ. The least direct gap is 5.89 eV, at Γ. Here k is in the reciprocal axes of the conventional cell."]}, "run_times": {"this_calculation": ["VASP, rev-vdW-DF2 single point (6 atoms, 60 k-points, spin-polarised, light settings): 17 s on 16 vCPUs (AMD EPYC).", "The learned potential PET-OMat, finite-difference Hessian to precondition DFT's relaxation, 2 runs (6 atoms): 9 to 16 s each on 4 vCPUs.", "VASP, rev-vdW-DF2 relaxation, 2 runs (6 atoms): 50 s (60 k-points, 4 steps) and 75 s (216 k-points, 3 steps) on 16 vCPUs (Intel Xeon).", "VASP, rev-vdW-DF2 single point with band energies (6 atoms, 100 k-points, bands at 146 k-points): 39 s on 16 vCPUs (Intel Xeon).", "Together these used 50 vCPU-minutes."]}}